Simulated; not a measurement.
{"formula": "MnInAlTe4", "space_group": "I-4", "property": "electronic permittivity and Born charges", "method": {"name": "HSE06 perturbation theory, with the ions held, on the structure from r²SCAN+rVV10, in its magnetic order and averaged over that order's domains", "program": "dft", "known_error": "In our tests of HSE06 on 15 magnetic insulators, beside four in which it gave no value or didn't finish, the electronic permittivity was typically 6% from the measured one, and no crystal's mean error was much over 10%, except in two compounds of Eu, whose values were 20 and 51% too high."}, "notes": ["The indices and the reflectance, at normal incidence, hold well below the gap and above the vibrations, and the polarisability is by Clausius and Mossotti's relation. A single permittivity is a mean over directions, and the single index and the reflectance follow from the mean electronic permittivity. The principal indices are listed lowest first, and the birefringence is their spread.", "Tensors have x along a and y in the plane of a and b, and a Born tensor is that of the atom at its site's listed position, with a row for each direction of the field.", "The structure's stability wasn't tested in HSE06.", "The values leave out spin–orbit coupling.", "The remaining notes are on the crystal's structure and ground state.", "Without a U, the gap in r²SCAN+rVV10 of a compound with moments on an open d shell can be several times too narrow.", "With spin–orbit coupling a gap in r²SCAN+rVV10 is usually too narrow, so it needn't be nearer the real one than the gap without.", "r²SCAN+rVV10 can choose the wrong magnetic order, or give one to a crystal that really has none."], "caution": "Some of these results are doubtful; see the notes after them.", "structure": {"cell": {"a": 6.228, "c": 11.97}, "sites": [["Mn", "2a", 0, 0, 0], ["In", "2b", 0, 0, 0.5], ["Al", "2c", 0, 0.5, 0.25], ["Te", "8g", 0.2363, 0.2533, 0.8603]], "relaxed_in": "r²SCAN+rVV10", "starting_structure": "a calculated one, made by putting other elements into a structure from the Materials Project or the Crystallography Open Database and relaxing it with the learned potential PET-OMat"}, "values": {"electronic_permittivity": 7.17, "refractive_index": 2.68, "principal_refractive_indices": [2.671, 2.671, 2.691], "birefringence": 0.02, "reflectance_below_the_gap": 0.208, "electronic_polarisability_Å3_per_formula_unit": 37.3, "electronic_permittivity_tensor": [[7.13, 0, 0], [0, 7.13, 0], [0, 0, 7.24]], "born_charges_e": [{"site": "Mn", "mean": 1.85, "tensor": [[1.94, 0.32, 0], [-0.32, 1.94, 0], [0, 0, 1.66]]}, {"site": "In", "mean": 2.73, "tensor": [[2.74, -0.39, 0], [0.39, 2.74, 0], [0, 0, 2.71]]}, {"site": "Al", "mean": 2.42, "tensor": [[2.27, 0.44, 0], [-0.44, 2.27, 0], [0, 0, 2.72]]}, {"site": "Te", "mean": -1.75, "tensor": [[-1.62, -0.48, 0.49], [-0.29, -1.86, -0.35], [0.51, -0.42, -1.77]]}]}, "ground_state": {"method": "r²SCAN+rVV10", "program": "dft", "energy_above_hull_meV_per_atom": 0, "magnetic_order": "antiferromagnetic"}, "notes_on_the_results": {"notes": ["Those differ slightly, which adds to the error of any difference between the runs, and can by itself fail a check.", "The field's first k-mesh was too coarse, so HSE06's response is from a finer one.", "Where the gap without exact exchange is narrow or closed, as it is here, HSE06's electronic permittivity can be far off."]}, "run_times": {"this_property": ["HSE06 single point (14 atoms, 12 k-points, spin-polarised): 38 s on 16 vCPUs (AMD EPYC).", "HSE06 DFPT permittivity and Born charges with their ground state (14 atoms, 12 k-points, spin-polarised): 32 min on 32 vCPUs (AMD EPYC).", "PBEsol+U single point (14 atoms, 24 k-points, spin-polarised): 19 s on 4 vCPUs (AMD EPYC).", "PBEsol+U single point (14 atoms, 90 k-points, spin-polarised): 19 s on 16 vCPUs (AMD EPYC).", "PBEsol+U single point with band energies, 2 runs (14 atoms, 90 k-points, spin-polarised): 30 s (bands at 22 k-points) and 50 s (bands at 113 k-points) on 16 vCPUs (AMD EPYC).", "PBEsol+U DFPT permittivity and Born charges with their ground state (14 atoms, 12 k-points, spin-polarised): 97 s on 16 vCPUs (AMD EPYC).", "PBEsol+U DFPT permittivity and Born charges with their ground state (14 atoms, 60 k-points, further k-points of its own for the field's response, spin-polarised): 3.7 min on 16 vCPUs (AMD EPYC).", "HSE06 DFPT permittivity and Born charges with their ground state (14 atoms, 60 k-points, further k-points of its own for the field's response, spin-polarised): 33 min on 32 vCPUs (AMD EPYC).", "Together these used 37 vCPU-hours."]}}